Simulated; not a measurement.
{"formula": "CeS2", "space_group": "Pnma", "property": "plasma frequency and Fermi velocity", "method": {"name": "r²SCAN", "program": "The DFT code and BoltzTraP2 26.3.1", "known_error": "In our tests on 28 metals, its plasma frequencies missed the measured ones by 13% in the median and were mostly too high, most of all in the magnets Fe and FeSn, at 1.7 and 2.6 times the measured."}, "notes": ["BoltzTraP2 interpolated the bands from 198 irreducible k-points. The sums over the Fermi surface are at 300 K, without spin–orbit coupling. The plasma frequency is Drude's, unscreened. All electrons are taken to have one mean free path λ, which isn't calculated. Correlations that make electrons heavier are left out.", "These are the figures of the magnetic order that is given, and can change much with that order.", "Where Ce's 4f states lie at the Fermi level, their correlation can make the real velocity and plasma frequency far lower.", "The remaining notes are on the crystal's structure and ground state.", "r²SCAN leaves the 4f electron of trivalent Ce at the Fermi level, which can make an insulator a metal. A partly filled 4f shell has several states in r²SCAN, and a calculation can end in one that is up to 0.1 eV per atom above the lowest.", "r²SCAN can give a metal moments that are too large, or that the real one lacks, and can choose the wrong order."], "caution": "Some of these results are doubtful; see the notes after them.", "structure": {"cell": {"a": 8.08, "b": 16.289, "c": 4.105}, "sites": [["Ce", "8d", 0.1292, 0.1115, 0.2198], ["S", "4c", 0.1018, 0.25, 0.6612], ["S", "4c", 0.3936, 0.25, 0.1458], ["S", "8d", 0.1252, 0.5671, 0.241]], "relaxed_in": "r²SCAN", "starting_structure": "a measured one from the Crystallography Open Database"}, "values": {"plasma_frequency_eV": 0.26, "rms_fermi_velocity_1e5_m_per_s": 1.52, "resistivity_times_mean_free_path_1e-16_ohm_m2": null, "lowest_plasma_frequency_eV": 0.18, "highest_plasma_frequency_eV": 0.33, "resistivity_times_mean_free_path_along_best_axis_1e-16_ohm_m2": 956, "resistivity_times_mean_free_path_along_worst_axis_1e-16_ohm_m2": null, "spin_polarisation_of_current_percent": 100}, "ground_state": {"method": "r²SCAN", "program": "dft", "energy_above_hull_meV_per_atom": 7, "magnetic_order": "ferromagnetic", "kind_of_order_is_decided_in_this_method": false}, "notes_on_the_results": {"notes": ["The plasma frequency is 0.33 eV along a, 0.24 along c and 0.18 along b, with a root mean square of 0.26.", "The resistivity times λ is 956 × 10⁻¹⁶ Ω m² along a, 1900 along c and 3200 along b, with a harmonic mean of 1600. A product of over 999 isn't given as a value, since it is only rough, and the k-mesh's noise can make it far too low.", "The mean plasma frequency is 0.26 eV for the majority spin and 0.01 eV for the minority spin, which add in squares. In these sums the two spins have 0.02 and 0.00 states per eV and atom. With one relaxation time, the current's spin polarisation is 100%, in favour of the majority spin.", "A plasma frequency under 0.2 eV may be mostly the k-mesh's noise.", "In this method it has few carriers, whose number rests on a slight overlap of the bands, so these figures are only rough.", "The remaining notes are on the crystal's structure and ground state.", "The crystal's relaxation moved far from the starting structure.", "The magnetic order is undecided, since the lowest states are too close to rank with confidence.", "The ground state's bands, in r²SCAN, touch or overlap only slightly, and that functional can close a real gap."]}, "run_times": {"this_property": ["r²SCAN single point with band energies, 5 runs (24 atoms, 180 k-points, spin-polarised): from 9.8 min (bands at 84 k-points) to 14 min (bands at 38 k-points) on 16 vCPUs (AMD EPYC), summing to 59 min.", "BoltzTraP2, band interpolation and Boltzmann transport, 3 runs (24 atoms, 12 bands): from 3 s (38 irreducible k-points) to 3 s (198 irreducible k-points) on 4 vCPUs (Intel Xeon), summing to 9 s.", "Together these used 16 vCPU-hours."]}}